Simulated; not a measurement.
{"formula": "IrPdPt", "space_group": "P3m1", "property": "plasma frequency and Fermi velocity", "method": {"name": "r²SCAN", "program": "The DFT code and BoltzTraP2 26.3.1", "known_error": "In our tests on 28 metals, its plasma frequencies missed the measured ones by 13% in the median and were mostly too high, most of all in the magnets Fe and FeSn, at 1.7 and 2.6 times the measured."}, "notes": ["BoltzTraP2 interpolated the bands from 1103 irreducible k-points. The sums over the Fermi surface are at 300 K, without spin–orbit coupling. The plasma frequency is Drude's, unscreened. All electrons are taken to have one mean free path λ, which isn't calculated. Correlations that make electrons heavier are left out."], "structure": {"cell": {"a": 2.755, "c": 6.727}, "sites": [["Ir", "1a", 0, 0, 0], ["Pd", "1b", "1/3", "2/3", 0.3271], ["Pt", "1c", "2/3", "1/3", 0.6683]], "relaxed_in": "r²SCAN", "starting_structure": "a calculated one from the Alexandria database"}, "values": {"plasma_frequency_eV": 6.91, "rms_fermi_velocity_1e5_m_per_s": 4.2, "resistivity_times_mean_free_path_1e-16_ohm_m2": 4.97, "lowest_plasma_frequency_eV": 6.32, "highest_plasma_frequency_eV": 7.19, "resistivity_times_mean_free_path_along_best_axis_1e-16_ohm_m2": 4.83, "resistivity_times_mean_free_path_along_worst_axis_1e-16_ohm_m2": 5.27}, "ground_state": {"method": "r²SCAN", "program": "dft", "energy_above_hull_meV_per_atom": 94, "magnetic_order": "none"}, "notes_on_the_results": {"notes": ["The plasma frequency is 7.19 eV in the ab plane and 6.32 along c, with a root mean square of 6.91. On their own k-mesh, these sums have 1.53 states per eV and atom at the Fermi level.", "The resistivity times λ is 4.83 × 10⁻¹⁶ Ω m² in the ab plane and 5.27 along c, with a harmonic mean of 4.97."]}, "run_times": {"this_property": ["r²SCAN single point with band energies, 5 runs (3 atoms, 1,125 k-points): from 18 s (bands at 204 k-points) to 32 s (bands at 320 k-points) on 4 vCPUs (Intel Xeon), summing to 2.0 min.", "BoltzTraP2, band interpolation and Boltzmann transport, 3 runs (3 atoms, 8 bands): from 11 s (449 irreducible k-points) to 32 s (1,103 irreducible k-points) on 4 vCPUs (AMD EPYC), summing to 61 s.", "Together these used 12 vCPU-minutes."]}}